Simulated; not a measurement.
{"formula": "Si3N4", "crystal": "β-Si3N4", "space_group": "P6_3/m", "property": "how much a point defect lowers the lattice thermal conductivity", "of": {"defect": "Au between the atoms", "charge": 1, "unpaired_electrons": 0, "masses_amu": {"Au": 197.0}, "1e20_per_cm3_as_percent_of_the_atoms": 0.1}, "series": ["Defects between the atoms in β-Si3N4, at a charge of +1, as scatterers of heat", "Au between the atoms in β-Si3N4, at each charge, as a scatterer of heat", "Au between the atoms in different crystals, at a charge of +1, as a scatterer of heat"], "method": {"programs": "VASP 6.6.1 for the forces, phono3py 4.13 for three-phonon scattering and the Boltzmann equation, FourPhonon 1.3 for four-phonon scattering, and our own scripts for the sum over the three lowest branches, isotope scattering (by Tamura's formula), relaxations, force constants and T-matrix", "steps": ["The defect's spin and starting structure were taken from a separate search of ours in VASP, among several structures. By that search's energies in r²SCAN, set against HSE06's band edges, this is its stable charge for Fermi levels from 0 to 3.19 eV above the valence-band top, in a gap of 5.77 eV.", "It was relaxed in r²SCAN in supercells of 84 and 210 sites, and from r²SCAN's structure in HSE06 and in PBEsol in 84, each at that method's own lattice constants, in a uniform background charge. Its distances and stretching constants are given for the large supercell in r²SCAN, and for the small one in the other two.", "In each of those, force constants were calculated for the guest and its first neighbours, and for any far-moved or spin-bearing atoms and their neighbours, by moves of ±0.02 Å, with symmetry used for equivalent atoms. In r²SCAN's small supercell that was done for the nearest 19 atoms, out to about the second neighbours, and every method takes the outer ones' part from there. HSE06 and PBEsol take the change from the small supercell to the large one from r²SCAN. Further out, to about 9 Å, the change in the force constants comes from the defect's strain and the pure crystal's third-order constants.", "Each phonon's rate of scattering is the T-matrix's, which holds to all orders for one defect in an endless crystal (after Mingo and others, 2010). It's averaged over the defect's orientations, multiplied by the concentration, and added to the phonon's other rates. A rate that is given for a frequency is a weighted mean over the phonons within about 12% of it, each scaled to it as the fourth power (or within about 20% and as the square, for the pure crystal's). So near a sharp resonance it can be far from the rate at that very frequency. Mass and bonds interfere, so their separate parts don't add up to the whole. A resonance here is a frequency at which one scattering channel's phase shift rises through an odd multiple of π/2, where that channel scatters as strongly as it can. It may be sharp or very broad, and is counted only if the shift goes on by at least 0.1π before it falls back. The shifts are found with the crystal's spectrum smoothed over about 0.2% of its highest frequency, so a resonance that needs a sharper feature of that spectrum, such as a flat band's edge, isn't counted. In 200 tests on coarser grids of frequencies and wavevectors, 96% gave the same result within 3%. In the others the lowest resonance moved by up to 60%, or was found on only one grid.", "The pure crystal was relaxed in each method, at 0 K and with no thermal expansion. HSE06's was relaxed in r²SCAN with the hybrid's change in the forces and stress added, as found in a supercell of 84 atoms.", "Its harmonic force constants come from moving each atom by ±0.02 Å, in r²SCAN in a supercell of 210 atoms. HSE06's and PBEsol's are those, plus the method's own difference from r²SCAN in 84 atoms. Each supercell has one k-point, away from Γ, and a cutoff of 420 eV. The dipoles' long-range part has VASP's Born charges in PBEsol, and the electronic permittivity in r²SCAN from our DFT code. It's multiplied by 1.01 in HSE06 and 0.93 in PBEsol, as fitted to their distant force constants.", "Its third- and fourth-order constants were fitted to the forces in small, randomly shaken supercells, in r²SCAN and in PBEsol. HSE06 has no fit of its own. It takes r²SCAN's, with the third order multiplied by 1.01, the ratio of the two methods' cubic forces in one shaken supercell.", "The conductivity is the lattice's alone, with three-phonon, four-phonon and natural isotope scattering, and is a mean over directions unless one is named. Relaxation times were summed over a mesh of 1,701 wavevectors, except in the three lowest branches, which our own script summed over 6,000 distinct ones that crowd towards Γ. There the three- and four-phonon rates are interpolated, with the three-phonon ones near Γ calculated on meshes two and four times as fine. For longer waves than were calculated, both are taken to fall as the square of the frequency. What the full solution of the Boltzmann equation adds to the relaxation times' result was taken from a mesh of 275 wavevectors, and the tunnelling between branches was added."], "known_error": "This method missed our pass mark against measurements at 300 K. For 11 impurities that give few free carriers, r²SCAN's added thermal resistivity is typically off by a factor of 1.6, either way, where the mark was 1.5. The worst three are off by 2.5 to 3, and the conductivity itself typically by 22%. Of 21 pairs of their samples that differ clearly, 15 are in the right order. A twelfth impurity gave no result. No interstitial is in that check. It's much worse for dopants that give free carriers. For five in Si, 3C-SiC and GaN, the measured added resistivity is typically four times r²SCAN's, and can be far more, probably because the carriers' own scattering is left out. So these values aren't those of a crystal with that many free carriers. The change in the force constants is cut off beyond the nearest atoms, in every method alike. Against r²SCAN's own forces for a frozen sound wave, on ten dopants, that put the bonds' part of the scattering off by about 10% in the middle of the acoustic band, and by a typical factor of 1.5 (2.7 at worst) at the lowest frequencies tested, either way. Against published calculations of 12 defects, r²SCAN's added resistivity is within 40% for nine. For three shallow dopants it's about two to four times smaller than theirs, which we haven't explained."}, "results": {"r²SCAN": {"mean_conductivity_at_300_K_without_free_carriers_W_per_m_K": {"pure": 208, "1e17 per cm³": 207, "1e18 per cm³": 201, "1e19 per cm³": 178, "1e20 per cm³": 119, "1e21 per cm³": 41.3}, "defects_per_cm3_that_lower_it_by": {"a tenth": 5e+18, "half": 1.5e+20}, "with_1e20_defects_per_cm3": {"fall_at_300_K_percent": 43, "added_thermal_resistivity_at_300_K_m_K_per_kW": 3.6, "conductivity_at_300_K_with_part_of_the_scattering_W_per_m_K": {"the change of the bonds alone, as if the guest had no mass": 167}, "other_conductivities_W_per_m_K": {"across c, at 300 K": {"pure": 143, "with_defects": 77.5}, "along c, at 300 K": {"pure": 337, "with_defects": 203}, "at 200 K": {"pure": 395, "with_defects": 169}, "at 400 K": {"pure": 137, "with_defects": 89.8}, "at 600 K": {"pure": 80.8, "with_defects": 59.7}, "with boundaries that limit free paths to 20 nm, at 300 K": {"pure": 25.1, "with_defects": 22.7}, "with boundaries that limit free paths to 100 nm, at 300 K": {"pure": 66.8, "with_defects": 53.1}, "with boundaries that limit free paths to 1000 nm, at 300 K": {"pure": 143, "with_defects": 91.1}}, "below_which_half_of_the_heat_is_carried_by_relaxation_times_at_300_K": {"frequency_THz": {"pure": 5.0}, "free_path_nm": {"pure": 260}}, "mean_scattering_rates_of_phonons_at_300_K_per_ns": {"2 THz": {"by_the_defects": 15, "by_their_bonds_alone": 0.55, "in_the_pure_crystal": 5.8}, "3 THz": {"by_the_defects": 430, "by_their_bonds_alone": 12, "in_the_pure_crystal": 13}, "4 THz": {"by_the_defects": 32, "by_their_bonds_alone": 7.4, "in_the_pure_crystal": 17}, "6 THz": {"by_the_defects": 35, "by_their_bonds_alone": 22, "in_the_pure_crystal": 37}, "8 THz": {"by_the_defects": 23, "by_their_bonds_alone": 18, "in_the_pure_crystal": 52}, "12 THz": {"by_the_defects": 33, "by_their_bonds_alone": 37, "in_the_pure_crystal": 86}}}, "lowest_resonance": {"frequency_THz": 1.5}, "the_guest's_neighbours": [{"to": "3 N", "distance_Å": 2.37, "stretching_constant_eV_per_Å2": 2.1}], "principal_stiffnesses_against_moving_that_atom_alone_eV_per_Å2": {"Au": [2.2, 9.7, 9.7]}}, "HSE06": {"mean_conductivity_at_300_K_without_free_carriers_W_per_m_K": {"pure": 207, "1e17 per cm³": 206, "1e18 per cm³": 200, "1e19 per cm³": 177, "1e20 per cm³": 119, "1e21 per cm³": 41.8}, "defects_per_cm3_that_lower_it_by": {"a tenth": 5.1e+18, "half": 1.6e+20}, "with_1e20_defects_per_cm3": {"fall_at_300_K_percent": 42, "added_thermal_resistivity_at_300_K_m_K_per_kW": 3.6, "conductivity_at_300_K_with_part_of_the_scattering_W_per_m_K": {"the change of the bonds alone, as if the guest had no mass": 167}, "other_conductivities_W_per_m_K": {"across c, at 300 K": {"pure": 143, "with_defects": 77.8}, "along c, at 300 K": {"pure": 336, "with_defects": 202}, "at 200 K": {"pure": 391, "with_defects": 168}, "at 400 K": {"pure": 137, "with_defects": 90.0}, "at 600 K": {"pure": 81.0, "with_defects": 59.9}, "with boundaries that limit free paths to 20 nm, at 300 K": {"pure": 25.3, "with_defects": 22.9}, "with boundaries that limit free paths to 100 nm, at 300 K": {"pure": 67.2, "with_defects": 53.6}, "with boundaries that limit free paths to 1000 nm, at 300 K": {"pure": 143, "with_defects": 91.4}}, "below_which_half_of_the_heat_is_carried_by_relaxation_times_at_300_K": {"frequency_THz": {"pure": 5.0}, "free_path_nm": {"pure": 260}}, "mean_scattering_rates_of_phonons_at_300_K_per_ns": {"2 THz": {"by_the_defects": 15, "by_their_bonds_alone": 0.57, "in_the_pure_crystal": 6.0}, "3 THz": {"by_the_defects": 410, "by_their_bonds_alone": 12, "in_the_pure_crystal": 13}, "4 THz": {"by_the_defects": 37, "by_their_bonds_alone": 7.6, "in_the_pure_crystal": 17}, "6 THz": {"by_the_defects": 36, "by_their_bonds_alone": 22, "in_the_pure_crystal": 37}, "8 THz": {"by_the_defects": 23, "by_their_bonds_alone": 18, "in_the_pure_crystal": 53}, "12 THz": {"by_the_defects": 31, "by_their_bonds_alone": 31, "in_the_pure_crystal": 86}}}, "lowest_resonance": {"frequency_THz": 1.5}, "the_guest's_neighbours": [{"to": "3 N", "distance_Å": 2.36, "stretching_constant_eV_per_Å2": 2.1}], "principal_stiffnesses_against_moving_that_atom_alone_eV_per_Å2": {"Au": [2.2, 10.0, 10.0]}}, "PBEsol": {"mean_conductivity_at_300_K_without_free_carriers_W_per_m_K": {"pure": 165, "1e17 per cm³": 164, "1e18 per cm³": 160, "1e19 per cm³": 143, "1e20 per cm³": 98.8, "1e21 per cm³": 35.6}, "defects_per_cm3_that_lower_it_by": {"a tenth": 6e+18, "half": 1.8e+20}, "with_1e20_defects_per_cm3": {"fall_at_300_K_percent": 40, "added_thermal_resistivity_at_300_K_m_K_per_kW": 4.1, "conductivity_at_300_K_with_part_of_the_scattering_W_per_m_K": {"the change of the bonds alone, as if the guest had no mass": 134}, "other_conductivities_W_per_m_K": {"across c, at 300 K": {"pure": 113, "with_defects": 64.3}, "along c, at 300 K": {"pure": 267, "with_defects": 168}, "at 200 K": {"pure": 306, "with_defects": 141}, "at 400 K": {"pure": 110, "with_defects": 74.2}, "at 600 K": {"pure": 65.5, "with_defects": 49.4}, "with boundaries that limit free paths to 20 nm, at 300 K": {"pure": 23.3, "with_defects": 21.1}, "with boundaries that limit free paths to 100 nm, at 300 K": {"pure": 59.0, "with_defects": 47.2}, "with boundaries that limit free paths to 1000 nm, at 300 K": {"pure": 118, "with_defects": 77.4}}, "below_which_half_of_the_heat_is_carried_by_relaxation_times_at_300_K": {"frequency_THz": {"pure": 4.9}, "free_path_nm": {"pure": 210}}, "mean_scattering_rates_of_phonons_at_300_K_per_ns": {"2 THz": {"by_the_defects": 21, "by_their_bonds_alone": 0.78, "in_the_pure_crystal": 7.8}, "3 THz": {"by_the_defects": 390, "by_their_bonds_alone": 11, "in_the_pure_crystal": 17}, "4 THz": {"by_the_defects": 24, "by_their_bonds_alone": 6.8, "in_the_pure_crystal": 21}, "6 THz": {"by_the_defects": 30, "by_their_bonds_alone": 19, "in_the_pure_crystal": 45}, "8 THz": {"by_the_defects": 25, "by_their_bonds_alone": 21, "in_the_pure_crystal": 66}, "12 THz": {"by_the_defects": 33, "by_their_bonds_alone": 41, "in_the_pure_crystal": 110}}}, "lowest_resonance": {"frequency_THz": 1.6}, "the_guest's_neighbours": [{"to": "3 N", "distance_Å": 2.36, "stretching_constant_eV_per_Å2": 1.9}], "principal_stiffnesses_against_moving_that_atom_alone_eV_per_Å2": {"Au": [2.3, 9.1, 9.1]}}}, "agreement": "At 300 K, 1e20 of these defects per cm³ lower the mean conductivity by 43% in r²SCAN, 42% in HSE06 and 40% in PBEsol. So the methods agree closely on the added resistivity, whose largest value is 1.14 times the smallest. The lowest resonance is at 1.5 THz in r²SCAN, 1.5 THz in HSE06 and 1.6 THz in PBEsol.", "structure": {"host": {"cell_in_Å": {"r²SCAN": {"a": 7.605, "c": 2.906}, "HSE06": {"a": 7.598, "c": 2.902}, "PBEsol": {"a": 7.626, "c": 2.911}}, "sites_in_r²SCAN": [["Si", "6h", 0.1754, 0.406, 0.25], ["N", "2c", 0.3333, 0.6667, 0.25], ["N", "6h", 0.3303, 0.299, 0.25]], "starting_structure": "a measured one from the Crystallography Open Database"}, "the_guest's_place_in_r²SCAN_as_fractions_of_the_cell": [0.0, 0.0, 0.75], "nearby_atoms_in_r²SCAN_in_Å_from_the_guest_with_x_along_a_and_y_in_the_plane_of_a_and_b": [["Au", 0.0, 0.0, 0.0], ["N", -1.35, -1.95, 0.0], ["N", -1.01, 2.15, 0.0], ["N", 2.37, -0.2, 0.0], ["Si", 0.24, -2.73, 0.0], ["Si", 2.24, 1.58, 0.0], ["Si", -2.49, 1.15, 0.0], ["N", 1.05, -2.22, 1.46], ["N", 1.4, 2.01, 1.46], ["N", -2.44, 0.2, 1.46], ["N", 1.05, -2.22, -1.46], ["N", 1.4, 2.01, -1.46], ["N", -2.44, 0.2, -1.46], ["Si", -2.23, -1.53, 1.48], ["Si", -0.21, 2.7, 1.48], ["Si", 2.44, -1.17, 1.48], ["Si", -2.23, -1.53, -1.48], ["Si", -0.21, 2.7, -1.48], ["Si", 2.44, -1.17, -1.48]]}, "notes": {"on all the methods": ["These values are for this defect alone, spread at random, with no clusters or precipitates. The higher concentrations may be far more than the crystal can dissolve.", "A charged defect comes with free carriers or with other defects that balance its charge, and their own scattering is left out, as is any heat that carriers conduct. For a shallow dopant, the free carriers can scatter more than the dopant does.", "The charge's pull on the ions is included only within the supercell. In 16 tests in r²SCAN, carrying it on to 11 Å by Coulomb's law typically raised the added resistivity by about 10% (from −4 to +21%), so it's probably a little low here, unless other charges screen that pull. The rates at the lowest frequencies typically rose by half, and at most nearly threefold, while some others fell. In 56 more tests it moved the lowest resonance by over 10% in about a tenth, and at most by a factor of two.", "Spin–orbit coupling is left out.", "In r²SCAN, the added resistivity at 1e20 per cm³ changes by 0.91% without the finest mesh of wavevectors, by relaxation times, and by 11% if the second neighbours' own force constants come from the strain alone.", "Our conductivity of pure β-Si3N4 is about twice the measured one in r²SCAN and HSE06, and 1.5 times in PBEsol. Li and others (1999) found 69 W/(m K) across c and 180 along it, in single grains of a ceramic, and Tatsumi, Togo and Tanaka (arXiv:1612.08480), who quote that, calculated nearly the same. We haven't explained the gap, though fresh force constants in PBEsol gave our own value again within 5%. So our conductivities, and the shares by which defects lower them, may be much too high.", "The pure crystal's own force constants and scattering rates were calculated once beforehand, in 600 core-hours, which the runs below leave out.", "VASP prints its BRMIX warning once in a charged cell's first, rough run, since that starts from neutral atoms' density. That one is harmless."]}, "run_times": ["r²SCAN relaxation in VASP (85 atoms): 269 s on 16 vCPUs (AMD EPYC).", "r²SCAN force constants in VASP (85 atoms): 1,162 s on 16 vCPUs (Intel Xeon).", "the change in the force constants, and the supercell's stability, 4 runs: 3 s each on 4 vCPUs (AMD EPYC, Intel Xeon).", "r²SCAN relaxation in VASP (211 atoms): 900 s on 32 vCPUs (AMD EPYC).", "r²SCAN force constants in VASP, 2 runs (211 atoms): 784 to 1,395 s each on 32 vCPUs (Intel Xeon).", "the T-matrix, and the Boltzmann equation in phono3py, 3 runs: 144 to 176 s each on 16 vCPUs (AMD EPYC, Intel Xeon).", "the scattering's phase shifts, for any resonances, 3 runs: 61 to 71 s each on 16 vCPUs (AMD EPYC).", "HSE06 relaxation in VASP (85 atoms): 574 s on 16 vCPUs (AMD EPYC).", "HSE06 force constants in VASP (85 atoms): 1,605 s on 16 vCPUs (Intel Xeon).", "PBEsol relaxation in VASP (85 atoms): 111 s on 16 vCPUs (Intel Xeon).", "PBEsol force constants in VASP (85 atoms): 340 s on 16 vCPUs (Intel Xeon)."]}